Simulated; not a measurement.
{"formula": "RbKCdI4", "space_group": "P2_1/m", "property": "Bader charges", "method": {"name": "r²SCAN+rVV10, with Bader's analysis of the density", "program": "our DFT code", "known_error": "In our tests on over 100 crystals, our DFT code's and VASP's mean charges of an element differed by 0.01 e in the median, and by about 0.3 e at most, in perchlorates, where our DFT code's match a calculation with all the electrons."}, "notes": ["A Bader charge is not an oxidation state: in a salt it's usually smaller, and in an alloy it also counts how the atoms share the space.", "Our own script averages the atoms' charges, and gives any maximum of the density on a bond between two like atoms of a non-metal or metalloid to those atoms.", "The values leave out spin–orbit coupling.", "The remaining notes are on the crystal's structure and ground state.", "The gap of a halide in r²SCAN+rVV10 is typically 25 to 35% too narrow, by our tests.", "With spin–orbit coupling a gap in r²SCAN+rVV10 is usually too narrow, so it needn't be nearer the real one than the gap without."], "values": {"mean_charges_e": {"Rb": 0.84, "K": 0.84, "Cd": 0.79, "I": -0.62}, "mean_basin_volumes_Å3": {"Rb": 30.8, "K": 23.5, "Cd": 22.3, "I": 56.5}}, "structure": {"cell": {"a": 8.012, "b": 8.165, "c": 9.72, "beta": 107.47}, "sites": [["Rb", "2e", 0.2369, 0.25, 0.0565], ["K", "2e", 0.2332, 0.25, 0.5603], ["Cd", "2e", 0.7731, 0.25, 0.6871], ["I", "2e", 0.5709, 0.25, 0.3999], ["I", "2e", 0.5866, 0.25, 0.8867], ["I", "4f", 0.0115, 0.5108, 0.7437]], "relaxed_in": "r²SCAN+rVV10", "starting_structure": "a calculated one from the Alexandria database"}, "ground_state": {"method": "r²SCAN+rVV10", "program": "our DFT code", "energy_above_hull_meV_per_atom": 15, "magnetic_order": "none"}, "run_times": {"this_property": ["Our DFT code, r²SCAN+rVV10 single point with Bader charges (14 atoms, 72 k-points): 25 s on 16 vCPUs (Intel Xeon)."]}}